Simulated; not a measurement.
{"formula": "Rb3ZrSb2Te6", "space_group": "C2/m", "property": "relaxed structure and formation energy", "method": {"name": "r²SCAN+rVV10", "program": "dft"}, "notes": ["A learned potential took the relaxation's first steps, and DFT finished it. No distortion of lower symmetry was looked for, except any that an order of spins or orbitals brings, so the crystal may be unstable against one.", "The values with spin–orbit coupling rest on a further run, with no atom moved and the spins started along c. All the others leave it out.", "The hull is built from a list of measured and predicted phases of these elements, in the same method. Most of those were relaxed by a learned potential and then loosely by DFT, which in a few left the potential's cell as it was.", "In our tests the cohesive energies of 22 transition metals missed by 0.4 eV per atom on average, and a compound carries its elements' errors in proportion.", "The states at the Fermi level are averaged over about 0.1 eV.", "A label such as Rb1 counts that element's sites, in the structure's order.", "Our list of phases has no other structure of this formula, so none was compared.", "r²SCAN+rVV10 can give a metal moments that are too large, or that the real one lacks, and can choose the wrong order."], "caution": "Some of these results are doubtful; see the notes after them.", "structure": {"cell": {"a": 7.74, "b": 13.432, "c": 8.698, "beta": 107.29}, "sites": [["Rb", "2a", 0, 0, 0], ["Rb", "4g", 0, 0.3292, 0], ["Zr", "2d", 0, 0.5, 0.5], ["Sb", "4h", 0, 0.1662, 0.5], ["Te", "4i", 0.2454, 0, 0.6958], ["Te", "8j", 0.2248, 0.3396, 0.6938]], "relaxed_in": "r²SCAN+rVV10", "before_relaxation": {"source": "a calculated one from the Alexandria database", "space_group": "C2/m", "cell": {"a": 7.864, "b": 13.63, "c": 8.784, "beta": 107.38}, "sites": [["Rb", "2a", 0, 0, 0], ["Rb", "4g", 0, 0.3287, 0], ["Zr", "2d", 0, 0.5, 0.5], ["Sb", "4h", 0, 0.1661, 0.5], ["Te", "4i", 0.2462, 0, 0.6919], ["Te", "8j", 0.2225, 0.3408, 0.6902]]}}, "values": {"formation_energy_eV_per_atom": -0.785, "energy_above_hull_meV_per_atom": 46, "cohesive_energy_eV_per_atom": 3.21, "band_gap_eV": 0.0, "states_at_fermi_level_per_eV_per_atom": 0.23, "unenhanced_sommerfeld_coefficient_mJ_per_K2_per_mol_of_atoms": 0.55, "density_g_per_cm3": 5.22, "volume_Å3_per_atom": 35.98, "magnetic_order": "ferromagnetic", "kind_of_order_is_decided_in_this_method": false, "net_moment_μB_per_formula_unit": 1.0, "formation_energy_with_spin_orbit_eV_per_atom": -0.777, "band_gap_with_spin_orbit_eV": 0.0, "states_at_fermi_level_with_spin_orbit_per_eV_per_atom": 0.21, "dimensions_of_bonding": 3, "is_polar": false, "nearest_neighbours_Å": {"Zr–Te": 2.96, "Sb–Te": 3.09, "Rb–Te": 3.59}, "neighbours": {"Rb1": "6 Te (4 at 3.59 and 2 at 3.69 Å) [RbTe₆ octahedron, angles 74 to 106°]", "Rb2": "6 Te (2 at 3.59, 2 at 3.61 and 2 at 3.66 Å) [RbTe₆ octahedron, angles 73 to 105°]", "Zr": "6 Te at 2.96 Å [ZrTe₆ octahedron, angles 87 to 93°]", "Sb": "6 Te at 3.09 Å [SbTe₆ octahedron, angles 82 to 95°]", "Te1": "1 Zr at 2.96 Å, 2 Sb at 3.09 Å and 3 Rb (2 at 3.61 and 1 at 3.69 Å)", "Te2": "1 Zr at 2.96 Å, 2 Sb at 3.09 Å and 3 Rb (2 at 3.59 and 1 at 3.66 Å)"}, "lowest_mixture_of_other_formulas": [{"formula": "Rb3SbTe3", "space_group": "P2_13", "share_of_atoms": 0.389, "formation_energy_eV_per_atom": -0.938, "structure_is_by_analogy": true}, {"formula": "RbSbTe2", "space_group": "R-3m", "share_of_atoms": 0.333, "formation_energy_eV_per_atom": -0.606, "structure_is_by_analogy": true}, {"formula": "ZrTe2", "space_group": "P-3m1", "share_of_atoms": 0.25, "formation_energy_eV_per_atom": -1.057, "structure_is_from": "the Materials Project"}, {"formula": "Sb", "share_of_atoms": 0.028}], "energy_above_that_mixture_meV_per_atom": 46}, "notes_on_the_results": {"notes": ["Through its 6 Te, Zr shares edges with 6 Sb. Through its 6 Te, Sb shares edges with 3 Zr and 3 Sb. That count leaves out Rb.", "The formation energy is relative to bcc Rb, ω-Zr (lower in r²SCAN+rVV10 than its usual form), rhombohedral Sb and trigonal Te.", "The magnetic order is undecided, since the lowest states are too close to rank with confidence.", "Its Fermi level lies about 0.2 eV above a gap of about 1.1 eV, with 1 electron between them for every 12 atoms."], "on_the_method": {"known_error": "On compounds with a large volume per atom in our tests, it missed measured formation enthalpies by 0.06 eV per atom and volumes by 1.7% on average. Its competing phases and elements may have used any of our builds. Put on one zero, their energies agreed within 0.13 meV per atom in nine of ten, but about one magnetic run in fifty ended in another state."}}, "run_times": {"relaxation_and_ground_state": ["The learned potential PET-MAD, first guess at the structure, which DFT may not use (12 atoms): 12 s on 4 vCPUs (Intel Xeon).", "r²SCAN+rVV10 single point (12 atoms, 3×3×3 k-mesh, spin-polarised): 66 s on 4 vCPUs (Intel Xeon).", "r²SCAN+rVV10 single point, 11 runs (light settings): from 13 s (12 atoms, 108 k-points) to 56 s (48 atoms, 36 k-points, spin-polarised) on 16 vCPUs, summing to 6.2 min.", "r²SCAN+rVV10 relaxation, 8 runs (spin-polarised): from 44 s (24 atoms, 24 k-points, 6 steps) to 4.0 min (48 atoms, 60 k-points, 4 steps) on 16 vCPUs, summing to 14 min.", "r²SCAN+rVV10 single point with band energies, 2 runs (12 atoms, 240 k-points, spin-polarised): 36 s (bands at 196 k-points) and 57 s (bands at 82 k-points) on 16 vCPUs.", "r²SCAN+rVV10 single point with density of states (12 atoms, 48 k-points, 384-point k-mesh for the density of states, spin-polarised): 21 s on 16 vCPUs (Intel Xeon).", "r²SCAN+rVV10+SOC single point with density of states (12 atoms, 48 k-points, 384-point k-mesh for the density of states): 99 s on 16 vCPUs (Intel Xeon).", "Together these used 6.5 vCPU-hours."]}}